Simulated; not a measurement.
{"formula": "Ti2FeGa2", "space_group": "I4_1/amd", "property": "magnetic ordering temperature, exchange couplings and magnons", "method": {"name": "r²SCAN linear response, with a classical Monte Carlo", "program": "The DFT code and UppASD 6.0.2"}, "notes": ["The spins are turned slightly, with all the electrons free to relax, and the energy is mapped on E = −Σ J e·e over pairs of unit vectors, so a positive J favours parallel spins.", "The response is on a k-mesh of 576 points, with 112 empty bands and a smearing of 0.1 eV.", "The model leaves out anisotropy, which can hold a collinear order against a small gain.", "The Curie–Weiss temperature is much rougher than an ordering temperature, and can have the wrong sign where couplings compete.", "A coupling's neighbours are the number of such pairs that an atom of its first site has, on average.", "The remaining notes are on the crystal's structure and ground state.", "r²SCAN puts the magnetic metals Cr, Fe and Co too low in energy beside many of their compounds, so one that has been made can seem unstable, most of all where that element is among its competing phases."], "caution": "Some of these results are doubtful; see the notes after them.", "structure": {"origin_choice": 2, "cell": {"a": 4.084, "c": 18.213}, "sites": [["Ti", "8e", 0, 0.25, 0.0543], ["Fe", "4a", 0, 0.75, 0.125], ["Ga", "8e", 0, 0.25, 0.2007]], "relaxed_in": "r²SCAN", "starting_structure": "a calculated one from the Alexandria database"}, "values": {"curie_temperature_K": null, "mean_field_temperature_K": null, "curie_weiss_temperature_K": 18, "model_keeps_the_order": false, "magnon_bandwidth_meV": null, "mean_spins_within_spheres_μB": {"Fe": 0.74}, "chief_couplings": [{"pair": "Fe–Fe", "distance_Å": 4.08, "neighbours": 4, "J_meV": 1.12}, {"pair": "Fe–Fe", "distance_Å": 4.99, "neighbours": 4, "J_meV": 0.66}, {"pair": "Fe–Fe", "distance_Å": 6.45, "neighbours": 8, "J_meV": 0.23}, {"pair": "Fe–Fe", "distance_Å": 7.63, "neighbours": 4, "J_meV": -1.22}, {"pair": "Fe–Fe", "distance_Å": 8.17, "neighbours": 4, "J_meV": -0.3}, {"pair": "Fe–Fe", "distance_Å": 8.66, "neighbours": 8, "J_meV": 0.26}]}, "ground_state": {"method": "r²SCAN", "program": "dft", "energy_above_hull_meV_per_atom": 75, "magnetic_order": "ferrimagnetic", "kind_of_order_is_decided_in_this_method": false}, "notes_on_the_results": {"notes": ["In this calculation it is a metal. The moment on Ti (0.23 μB) counts as induced, and not as a spin.", "All of one atom's couplings add up to: Fe +4.58 meV. The model fades them out between 7 and 14 Å, and each sum is of the faded ones, though the chief couplings are given whole.", "Cooled in UppASD, the model ends in a spiral with a period of about 12 Å, 0.93 meV per spin below this order. That gain is 28.8% of the cooled state's energy. In that state the Fe–Fe pairs at 4.08 Å that are parallel in this order have a mean cosine of 0.00, and the Fe–Fe pairs at 7.63 Å that are parallel in this order have a mean cosine of −0.71.", "In a classical Monte Carlo (UppASD) the cooled state orders at 15 K, against 25 K in mean field. Since that state isn't the collinear order that was calculated, neither of its temperatures is given as a value. Couplings from small turns may not hold so far from the calculated order, so they suggest only that turning some spins would lower it. Moments this small change their size as they turn, which the model leaves out, so the temperatures may be wrong by a factor of two or more.", "The remaining notes are on the crystal's structure and ground state.", "The magnetic order is undecided, since the lowest states are too close to rank with confidence. DFT often gives a metal weak moments that the real one lacks, so this one's may not be real."]}, "run_times": {"this_property": ["r²SCAN single point (10 atoms, 100 k-points, spin-polarised, light settings): 13 s on 4 vCPUs (AMD EPYC).", "r²SCAN single point with exchange couplings (10 atoms, 576 k-points, spin-polarised): 13 min on 16 vCPUs (AMD EPYC).", "UppASD, classical Heisenberg Monte Carlo temperature scan with the model's ground state (2 spins and 156 couplings per cell, supercells of some thousands of spins): 41 s on 16 vCPUs (AMD EPYC).", "Together these used 3.5 vCPU-hours."]}}